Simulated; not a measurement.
{"formula": "BaGdCuSe3", "space_group": "Cmcm", "property": "a calculation that gave no result", "of": {"calculation": "magnetocrystalline anisotropy", "settings": {"functional": "r2SCAN", "self-consistent": true}}, "method": {"name": "magnetocrystalline anisotropy, for the crystal as relaxed in r²SCAN+rVV10", "program": "dft"}, "notes": ["The remaining notes are on the crystal's structure and ground state.", "The gap in r²SCAN+rVV10 is typically 20 to 30% too narrow, by our tests.", "r²SCAN+rVV10 can choose the wrong magnetic order, or give one to a crystal that really has none."], "structure": {"cell": {"a": 4.17, "b": 13.912, "c": 10.673}, "sites": [["Ba", "4c", 0, 0.2541, 0.25], ["Gd", "4a", 0, 0, 0], ["Cu", "4c", 0, 0.5328, 0.25], ["Se", "4c", 0, 0.9319, 0.25], ["Se", "8f", 0, 0.3641, 0.5638]], "relaxed_in": "r²SCAN+rVV10", "starting_structure": "a measured one from the Crystallography Open Database"}, "ground_state": {"method": "r²SCAN+rVV10", "program": "dft", "energy_above_hull_meV_per_atom": 0, "magnetic_order": "antiferromagnetic"}, "notes_on_the_results": {"notes": ["The anisotropy is not settled, since the spins' response to spin–orbit coupling comes out unstable. An unstable response may be the method's fault, or the calculated collinear order may be no minimum."]}, "run_times": {"this_calculation": ["r²SCAN single point with force-theorem magnetic anisotropy, stopped by an error, 3 runs (24 atoms, 20 k-points, spin-polarised): 1.7 to 2.7 min each on 16 vCPUs (AMD EPYC), summing to 6.1 min."]}}